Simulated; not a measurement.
{"film": "W", "face": "W(110)", "precursor": "WCl6", "co_reactants": ["HCOOH"], "about": "A calculated cycle of thermal atomic layer deposition (ALD), in growth on one face of the film itself, so it says nothing of nucleation on another material. Its values are calculated, and use a measurement only where they say so. The precursor and the process may never have been tried, and volatility wasn't calculated. * marks an adsorbed species, (g) a gas and (s) a solid. Formulas show which atoms are joined, and no multiple bonds.", "caveat": "In rev-vdW-DF2's tests of this slab with Cl, CO and an adatom, a finer k-mesh than the energies' moved an energy of adsorption by up to 0.04 eV (2.1%), a wider cell (where the site was the same) by 0.010 eV (0.5%), and more held layers by 0.02 eV (0.8%), where the percentages are of those energies' mean size.", "series": ["Thermal ALD on W(110) with HCOOH, in which the metal's precursor changes", "Thermal ALD on W(110) from WCl6, in which the co-reactant changes", "Thermal ALD from WCl6 and HCOOH, in which the film or its face changes"], "conditions": "WCl6 at 10 Pa for 2 s, then HCOOH at 100 Pa for 10 s, each followed by 5 s in vacuum.", "method": {"slab": "The slab was cut from the crystal at rev-vdW-DF2's lattice (a = 3.172 Å), and is 6.7 Å thick, with its lowest 50% of atoms held.", "dft": "Plane-wave PAW DFT in our DFT code. Each adsorbed fragment and each step was calculated alone on a slab about 11 to 14 Å wide. Learned potentials proposed poses and paths, and rev-vdW-DF2 gave the structures and the adsorbates' harmonic vibrations. r²SCAN+rVV10, optB88-vdW and RPBE are single points on those. optB88-vdW is close kin to rev-vdW-DF2, so their agreement shows little. RPBE has no dispersion, and can leave a molecule unbound on those structures, which acts as a false barrier to its landing, so its kinetics means little for bulky precursors.", "network": "The steps were listed by rule: the loss of each ligand, the scissions of small fragments, chosen transfers of H and of ligands, and the ways to volatile products. A step outside that list may be faster. A metal complex or silane that any of our cycles doses is taken only in the pose in which it lands, even where a step makes it on the face. Some have a form that is lower by 0.2 to about 2 eV, so such a step can be far too slow. No step here joins C* to C2*, which can matter. ", "rates": "Harmonic transition-state theory, on the adsorbates' own modes less a saddle's lowest, with those under 50 cm⁻¹ raised to that, and ideal gases with their full entropy. There's no tunnelling, and equivalent paths count once. Diffusion and a molecule's landing in its adsorbed state are assumed to have no barrier. An atom joins or leaves a solid, with no barrier, as a bare adatom. On a flat face a lone one usually lies well above the solid, so the last ligand may leave more easily at a real step or island. A metal atom can also do so with one of the face's O, as at a kink, and in a further run with one halogen. Either can give etching, which may or may not be real. Where DFT's layers of a compound film's own elements, or of Al or Zn, gather into islands, atoms also pass straight between those and the solids, which can speed etching as well as growth, though a step's values are a lone adatom's. Other atoms first have to leave theirs.", "simulation": "Our own mean-field rate equations, with 15 sites a nm² and nothing fitted to measurements, ran from the clean face for up to 100 cycles. Residues can go on building up for thousands, so even a growth that isn't marked as still changing may later fall, or stop. By-products never return, one with a metal, Si or B but no C or H leaves no faster than its vapour pressure in that functional allows (where it isn't also a reactant, and the calculated solids and 100 Pa of O2 can make it up; RPBE's is often many powers of ten above the others', and can give false etching), and the face keeps its structure. In a cycle, residues stay on top and block the face, and a solid that their chemical potentials favour is only noted. The precursor was also run by itself, on the steps that all its cycles on this face share, and once more with its metal's carbides, nitrides, oxides and phosphides free to grow and one atomic layer of the film within reach. Any carbon of its own can also become graphite, with no barrier, in a third such run, and in no other. In those three its own O, and its N except on a nitride, are crowded as its other fragments are. No other solid has a surface of its own, so the model can miss the growth of an oxide that ends a real window. The cycles ended sooner only where they repeated exactly, or were very slow to integrate. Any others are marked as still changing if their deposit varied by over 5% plus 0.005 atoms a nm² in the last 30, unless they swing. A swing's mean can depend on the time steps. Bare foreign adatoms that are under 1e-20 a site name no solid, unless the face also holds islands of them, or bare carbon chains.", "crowding": "A fragment's binding weakens as in DFT's layers of it, or of one with the same two or more atoms other than H, and steeply beyond the densest, which a small cell can make too sharp for a large ligand. Any other, and NH3, is raised by the layer's spreading pressure times its van der Waals footprint, and if it's volatile by at most its binding. Any attraction in DFT's layers is left out, unless single atoms gather into islands. A gas with a calculated vapour pressure counts as volatile above 1e-4 Pa, a sharp switch that can itself start or stop the growth. Only this cycle's own layers lend their curves, so another cycle on this face may crowd the same fragment differently. A molecule that may lie on top of the layer takes almost no room, so one that evaporates slowly can pile up past a layer. A metal complex's saddle is raised as its reactants are, and any other by the mean of its two sides. There are no hydrogen bonds between unlike species, so NH3 and H2O are hindered too much. In 5678 of our rev-vdW-DF2 calculations of a fragment or a saddle in a layer of another, made after this rule was chosen, the mean rise was 0.52 eV, and 0.80 eV by this rule, whose mean error was 0.50 eV (77% of the rises' mean size). 40% of those layers were of O, CO, Cl or F, and 75% on pure metals. A full layer can jam, since a step's products need their whole size in it, which can give a false lack of growth. Growth can be very sensitive to those sizes: making one residue 7% smaller cut one cycle's a hundredfold, and giving fragments that differ only in H their own sizes, in place of one, moved some onsets by over 200 K, in several functionals alike. The model also assumes that H crowds only H, that bare metal atoms crowd only each other, that a co-reactant's own O, N, halogen, Si, B, Al or Zn species crowd only each other (but for O beside a halide or oxide precursor), and that all the rest crowd each other. In DFT's layers those groups do crowd each other. The assumption stands in for a real layer's defects and for reactions on top of it, so the groups' amounts can add up to more than a real face holds. One further run has a single group."}, "checks_against_measurements": ["This model missed our pass mark against published processes (70% of each outcome right, and temperatures within 50 K, better than guessing their median and 75% in order). So did an earlier version, whose cases guided its changes. It ran at its own doses, on flat faces, and is fitted to no case, but wasn't built blind to any. Growth counted, self-limited or not, at any temperature that the paper tried, unless one foreign solid stayed favoured. The figures are rev-vdW-DF2's. Its new cases are too few for a pass. Of 6 processes that grew the metal, it grew it in 3, but all of those are just old cases with one more dose. In 6 that grew an oxide or a nitride, it grew no metal, but nothing else either. For 7 precursors, its temperatures of decomposition were a mean 219 K from the published ones (42% of the absolute temperature; +162 K with its sign), or 120 K (23%; +40 K) if their carbon can become graphite, against 85 K for guessing their median. Many of the published ones are only upper bounds, and one is disputed. On the old cases, which are no test of the changes, it grew the metal in 19 of the 24 that did (RPBE in 4, and rev-vdW-DF2 in 2 if every adsorbate crowds every other), and wrongly in 3 of the 11 that didn't. It was off by 78 K (16%; +58 K) in 18 lowest reported temperatures of growth, against 47 K for guessing, and by 267 K (50%; +255 K) in 8 of decomposition, or 126 K (24%; +37 K) with graphite, against 86 K. Temperatures outside 50 to 650 °C count as those ends, and without graphite 9 of the 15 precursors didn't decompose below 650 °C. Most of the processes that grew the metal burn the ligands of Ru, Rh or Ir, and none confirms the model's growth from a chloride, or of a silicide or an aluminide.", "The model also missed our pass mark on published processes for Co, Cu, Ni, Pt, W and four nitrides, with no silicide or aluminide among them. They were listed beforehand, but the model was then changed after runs on closely related cycles, and a few weren't calculated. In rev-vdW-DF2 it grew the metal in 13 of 15 that did (7 if every adsorbate crowds every other, and 4 in RPBE), though two of those were only a Cu precursor's own decomposition. The count stayed at 13 until more of nitrogen's steps were added, which made it 14, but that came after these results had been seen, so the gain is no test. It grew the metal in just 2 of 12 more that had been set aside as poorer tests. It grew a conducting nitride in 2 of 10 that did, and only from 450 °C. Of 28 that gave an oxide, another nitride or nothing, it wrongly grew the conductor in 11 (4 with that crowding), and nothing in 14. With O₂ or O₃ as the only co-reactant, all 12 processes of Co, Cu, Ni and W really gave oxides, but it gave the metal in 7. It was off by a mean 122 K (23% of the absolute temperature; +89 K with its sign) in 11 lowest reported temperatures of growth, most of all on the nitrides, against 79 K for guessing their median. In 11 temperatures of decomposition, many only bounds and none on Cu or Ni, it was off by 264 K (51%; +264 K), or 135 K (26%; +84 K) with graphite, against 66 K. Those figures count as 650 °C the 2 that didn't grow below that, and the 7 that didn't decompose (1 with graphite).", "Against the tabulated enthalpies of 26 whole reactions of 12 precursors (halides, carbonyls and RuO₄), for each molecule of precursor, the mean absolute error was 1.57 eV (47% of the mean size) in rev-vdW-DF2, 1.59 (47%) in r²SCAN+rVV10, 1.94 (57%) in optB88-vdW and 1.76 (52%) in RPBE. Every one was too far uphill in every method, so the methods' spread doesn't show this error. VASP repeated three of them in all but RPBE, and was a further 0.05 to 0.36 eV uphill (2% to 13% of the error). In rev-vdW-DF2, 93 differences between them of over 0.3 eV (5.1 on average) were 15% off, and 95% had the right sign. So rev-vdW-DF2 missed our pass mark (0.5 eV and 15%). For 3 that burn two precursors' ligands, the mean absolute error was 5.53 eV (8.9% of the mean size) in rev-vdW-DF2, 4.46 (7.1%) in r²SCAN+rVV10, 5.67 (9.1%) in optB88-vdW and 4.88 (7.8%) in RPBE. So rev-vdW-DF2 missed our pass mark (the same).", "Against 15 barriers of small molecules on Ru, Rh, Ir and NiAl, derived from measurements (three are those of functionals that match molecular beams, one of them RPBE), the mean absolute error was 0.41 eV (46% of the mean size) in rev-vdW-DF2, 0.50 (55%) in r²SCAN+rVV10, 0.35 (39%) in optB88-vdW and 0.16 (18%) in RPBE. On average rev-vdW-DF2 put the 7 from the gas 0.56 eV (77%) too low, the 5 splittings on the surface 0.29 eV (31%) too low and the 3 recombinations 0.28 eV (22%) too high. In rev-vdW-DF2, 29 differences between them of over 0.2 eV (0.87 on average) were 58% off, and 86% had the right sign. So rev-vdW-DF2 missed our pass mark (0.2 eV and 25%, with differences under 50% off and 85% right in sign). RPBE met it. Trends between faces are barely tested. No measured case had a halogen, a precursor or a large ligand, or was on Mo or a silicide.", "Against 9 binding energies of H, O and small molecules on Ru, Rh and Ir, derived from measurements, the mean absolute error was 0.33 eV (29% of the mean size) in rev-vdW-DF2, 0.49 (43%) in r²SCAN+rVV10, 0.33 (29%) in optB88-vdW and 0.29 (25%) in RPBE. In rev-vdW-DF2, all of them were too strong. RPBE's error is mostly that of NH₃ and two alkanes, which it binds too weakly or not at all. In rev-vdW-DF2, 7 differences between them of over 0.2 eV (0.61 on average) were 25% off, and 100% had the right sign. So rev-vdW-DF2 missed our pass mark (0.2 eV and 25%, with differences under 50% off and 85% right in sign). Trends between faces are barely tested. No measured case had a halogen, a precursor or a large ligand, or was on Mo or a compound."], "this_network": {"fragments": 53, "steps": {"with a saddle": 82, "with no saddle on their lowest proposed path": 3, "with an estimated top": 4, "dropped, since a fragment of theirs falls apart by itself": 1}, "layers": 12}, "how_steps_are_given": "Each functional's list is the reaction energy and the barrier (electronic, in eV), and log10 of the rate constant per second at 200, 300 and 400 °C. All are for the bare face, and count from reactants that lie apart, so crowding changes them. A rate is the constant times each reactant's coverage, and a landing's is for one site at its dose's pressure. The bonds and the prefactor are rev-vdW-DF2's, and the prefactor goes with the electronic barrier at 300 °C. The lists of fastest steps rank only scissions, chosen transfers and desorption, and not additions or most other reverse steps, which may be faster.", "cycle": {"simulation": "rev-vdW-DF2's at 400 °C", "outcome": "no growth of W, with solid W17O47 favoured", "route": "A closed route for one unit of film, which doesn't run at any useful rate. It's pieced together from the commonest steps in any of that simulation's cycles, with a preference for taking up a co-reactant and for ordinary by-products.", "net": {"reaction": "WCl6(g) + 3 HCOOH(g) → W(s) + 3 CO2(g) + 6 HCl(g)", "electronic energy, and free energy at 200, 300 and 400 °C with each gas at 1 bar, in eV": {"rev-vdW-DF2": [1.32, -2.4, -3.05, -3.71], "r²SCAN+rVV10": [1.36, -2.35, -3.01, -3.66], "optB88-vdW": [1.58, -2.13, -2.79, -3.44], "RPBE": [0.4, -3.31, -3.97, -4.62]}, "agreement": "The functionals agree on the sign at 300 °C, where they differ by up to 1.18 eV, or 37% of its mean size.", "by_other_methods": {"about": "Enthalpy at 298 K, partly from measurement. The gases and the solid's free atoms are in each method, in Gaussians, with rev-vdW-DF2's vibrations. The atoms condense by their elements' measured enthalpies of sublimation (CRC Handbook, 2000), and a compound forms from its elements in rev-vdW-DF2. It has no spin–orbit coupling, whose lowering of a heavy atom would put deposition further downhill. No rate or simulation uses it. Against the tabulated enthalpies of 12 reductions of gaseous halides and oxides by H₂, the mean absolute error was 0.46 eV (20% of the mean size) in ωB97M-V, 0.55 (23%) in ωB97M(2) and 0.35 (15%) in CCSD(T). So ωB97M-V missed our pass mark (0.5 eV and 15%). On the 26 reactions by which the slabs' methods were checked, the mean absolute error was 0.72 eV (21% of the mean size) in ωB97M-V, 0.85 (25%) in ωB97M(2) and 0.32 (9.4%) in CCSD(T). On the 3 that burn ligands, the mean absolute error was 1.68 eV (2.7% of the mean size) in ωB97M-V, 1.68 (2.7%) in ωB97M(2) and 0.32 (2.1%) in CCSD(T) (on the 1 that gave a value). No scored case had Rh or Ir.", "enthalpy_at_25_°C_eV": {"CCSD(T)": -0.57, "ωB97M-V": -0.75, "ωB97M(2)": -0.19}}}, "doses": [{"dose": "WCl6", "sum": "WCl6(g) → W(s) + 6 Cl*", "steps": [{"step": "WCl6(g) → WCl6*", "rev-vdW-DF2": [-3.15, 0.0, 3.6, 3.6, 3.5], "r²SCAN+rVV10": [-3.8, 0.0, 3.6, 3.6, 3.5], "optB88-vdW": [-3.18, 0.0, 3.6, 3.6, 3.5], "RPBE": [-1.64, 0.0, 3.6, 3.6, 3.5]}, {"step": "WCl6* → WCl5* + Cl*", "rev-vdW-DF2": [-3.97, 0.14, 11.3, 11.6, 11.7], "r²SCAN+rVV10": [-4.12, 0.13, 11.4, 11.7, 11.8], "optB88-vdW": [-3.73, 0.11, 11.7, 11.9, 12.0], "RPBE": [-3.22, 0.0, 13.0, 13.1, 13.0], "bonds_at_the_saddle": "W–Cl 3.34 Å", "log10_prefactor": 12.8}, {"step": "WCl5* → WCl4* + Cl*, with no saddle by assumption", "note": "Many starts of WCl5* fell apart as they relaxed on the learned potential PET-MAD, so the simulation lets it split and rejoin with no saddle, beside any path that has one. DFT didn't test that.", "reaction_energy_eV": {"rev-vdW-DF2": -0.87, "r²SCAN+rVV10": -0.96, "optB88-vdW": -0.84, "RPBE": -0.74}}, {"step": "WCl4* → WCl3* + Cl*", "note": "In DFT further bonds parted beyond its top.", "rev-vdW-DF2": [-0.52, 0.02, 12.6, 12.6, 12.6], "r²SCAN+rVV10": [-0.58, 0.0, 12.8, 12.8, 12.8], "optB88-vdW": [-0.53, 0.03, 12.5, 12.5, 12.6], "RPBE": [-0.84, 0.07, 12.1, 12.2, 12.3], "bonds_at_the_saddle": "W–Cl 2.79 Å", "log10_prefactor": 12.8}, {"step": "WCl3* → WCl2* + Cl*", "rev-vdW-DF2": [-0.89, 0.41, 8.5, 9.3, 9.8], "r²SCAN+rVV10": [-1.0, 0.43, 8.3, 9.1, 9.6], "optB88-vdW": [-0.84, 0.41, 8.5, 9.3, 9.8], "RPBE": [-0.68, 0.56, 6.9, 7.9, 8.6], "bonds_at_the_saddle": "W–Cl 2.46 Å", "log10_prefactor": 12.8}, {"step": "WCl2* → WCl* + Cl*", "rev-vdW-DF2": [0.08, 0.74, 5.3, 6.7, 7.7], "r²SCAN+rVV10": [-0.05, 0.8, 4.7, 6.2, 7.3], "optB88-vdW": [0.09, 0.75, 5.3, 6.7, 7.7], "RPBE": [-0.1, 0.79, 4.8, 6.3, 7.3], "bonds_at_the_saddle": "W–Cl 3.09 Å", "log10_prefactor": 13.2}, {"step": "WCl* → W* + Cl*", "rev-vdW-DF2": [-0.03, 0.47, 7.5, 8.4, 9.0], "r²SCAN+rVV10": [-0.03, 0.55, 6.6, 7.6, 8.3], "optB88-vdW": [0.03, 0.49, 7.3, 8.2, 8.8], "RPBE": [0.32, 0.77, 4.3, 5.7, 6.7], "bonds_at_the_saddle": "W–Cl 2.92 Å", "log10_prefactor": 12.5}, {"step": "W* → W(s)", "reaction_energy_eV": {"rev-vdW-DF2": -1.3, "r²SCAN+rVV10": -1.36, "optB88-vdW": -1.22, "RPBE": -1.2}}]}, {"dose": "HCOOH", "sum": "3 HCOOH(g) + 6 Cl* → 3 CO2(g) + 6 HCl(g)", "steps": [{"step": "HCOOH(g) → HCOOH*", "times": "3", "rev-vdW-DF2": [-1.81, 0.0, 5.1, 5.0, 5.0], "r²SCAN+rVV10": [-2.12, 0.0, 5.1, 5.0, 5.0], "optB88-vdW": [-1.81, 0.0, 5.1, 5.0, 5.0], "RPBE": [-0.78, 0.0, 5.1, 5.0, 5.0]}, {"step": "HCOOH* → COOH* + H*", "times": "3", "rev-vdW-DF2": [-0.42, 0.5, 9.6, 10.3, 10.9], "r²SCAN+rVV10": [-0.53, 0.47, 10.0, 10.7, 11.1], "optB88-vdW": [-0.33, 0.59, 8.6, 9.5, 10.2], "RPBE": [-0.58, 0.37, 11.0, 11.5, 11.9], "bonds_at_the_saddle": "C–H 1.41 Å", "log10_prefactor": 14.7}, {"step": "COOH* → CO2* + H*", "times": "3", "rev-vdW-DF2": [-0.85, 0.7, 7.1, 8.1, 8.8], "r²SCAN+rVV10": [-0.95, 0.72, 6.9, 7.9, 8.6], "optB88-vdW": [-0.84, 0.76, 6.5, 7.5, 8.3], "RPBE": [-0.72, 0.86, 5.5, 6.7, 7.6], "bonds_at_the_saddle": "O–H 1.29 Å", "log10_prefactor": 14.2}, {"step": "CO2* → CO2(g)", "times": "3", "rev-vdW-DF2": [1.63, 1.63, -0.7, 2.3, 4.4], "r²SCAN+rVV10": [1.89, 1.89, -3.5, 0.0, 2.4], "optB88-vdW": [1.58, 1.58, -0.2, 2.7, 4.7], "RPBE": [0.7, 0.7, 9.2, 10.4, 11.3], "log10_prefactor": 16.6}, {"step": "Cl* + H* → HCl*", "times": "6", "rev-vdW-DF2": [2.37, 2.38, -10.8, -6.2, -2.9], "r²SCAN+rVV10": [2.64, 2.66, -13.6, -8.5, -4.9], "optB88-vdW": [2.32, 2.33, -10.2, -5.7, -2.5], "RPBE": [2.18, 2.19, -8.7, -4.5, -1.5], "bonds_at_the_saddle": "Cl–H 1.32 Å", "log10_prefactor": 14.8}, {"step": "HCl* → HCl(g)", "times": "6", "rev-vdW-DF2": [0.34, 0.34, 10.9, 11.4, 11.7], "r²SCAN+rVV10": [0.43, 0.43, 10.0, 10.6, 11.1], "optB88-vdW": [0.35, 0.35, 10.8, 11.3, 11.6], "RPBE": [-0.07, 0.0, 13.0, 13.1, 13.1], "log10_prefactor": 14.4}]}]}, "competing_reactions": {"fastest_steps_of_each_reactant_and_ligand": {"WCl6*": [{"step": "WCl6* → WCl4* + 2 Cl*, with no saddle by assumption", "note": "Many starts of WCl6* fell apart as they relaxed on the learned potential PET-MAD, so the simulation lets it split and rejoin with no saddle, beside any path that has one. DFT didn't test that.", "reaction_energy_eV": {"rev-vdW-DF2": -4.83, "r²SCAN+rVV10": -5.08, "optB88-vdW": -4.57, "RPBE": -3.95}}, {"step": "WCl6* → WCl5* + Cl*", "values": "as above"}, {"step": "WCl6* + H* → WCl5* + HCl*", "note": "Its top isn't a converged saddle, but is held where a learned potential's was. In DFT further bonds parted beyond its top.", "rev-vdW-DF2": [-1.59, 7.3, 8.2, 8.9], "r²SCAN+rVV10": [-1.48, 0.39, 8.5, 9.2, 9.8], "optB88-vdW": [-1.42, 0.52, 7.1, 8.1, 8.8], "RPBE": [-1.04, 0.42, 8.2, 9.0, 9.6], "log10_prefactor": 12.7}, {"step": "WCl6* → WCl6(g)", "rev-vdW-DF2": [3.15, 3.15, -17.0, -11.4, -7.4], "r²SCAN+rVV10": [3.8, 3.8, -24.0, -17.1, -12.3], "optB88-vdW": [3.18, 3.18, -17.4, -11.7, -7.7], "RPBE": [1.64, 1.64, -1.0, 1.9, 3.8], "log10_prefactor": 16.3}], "HCOOH*": [{"step": "HCOOH* → HCO* + OH*", "rev-vdW-DF2": [-1.48, 0.24, 11.2, 11.5, 11.8], "r²SCAN+rVV10": [-1.66, 0.27, 10.8, 11.3, 11.6], "optB88-vdW": [-1.44, 0.21, 11.4, 11.8, 12.0], "RPBE": [-1.38, 0.2, 11.5, 11.9, 12.1], "bonds_at_the_saddle": "C–O 1.87 Å", "log10_prefactor": 13.6}, {"step": "HCOOH* → CHOH* + O*", "rev-vdW-DF2": [-1.23, 0.35, 9.8, 10.4, 10.8], "r²SCAN+rVV10": [-1.36, 0.35, 9.8, 10.4, 10.8], "optB88-vdW": [-1.18, 0.34, 9.8, 10.4, 10.9], "RPBE": [-1.22, 0.35, 9.7, 10.3, 10.8], "bonds_at_the_saddle": "O–C 1.92 Å", "log10_prefactor": 13.4}, {"step": "HCOOH* → COOH* + H*", "values": "as above"}, {"step": "HCOOH* → HCOOH(g)", "rev-vdW-DF2": [1.81, 1.81, -0.8, 2.4, 4.7], "r²SCAN+rVV10": [2.12, 2.12, -4.1, -0.3, 2.4], "optB88-vdW": [1.81, 1.81, -0.9, 2.4, 4.6], "RPBE": [0.78, 0.78, 10.1, 11.4, 12.3], "log10_prefactor": 18.3}]}, "the_precursor_alone": {"about": "One dose and purge of the precursor on the clean face at 400 °C, in rev-vdW-DF2's simulation.", "gases_given_off_less_taken_up_per_nm2": {"WCl6(g)": -16, "WCl5(g)": 14, "Cl2(g)": 6.8, "WCl4(g)": 0.17}, "left_on_each_nm2": {"Cl*": 10}, "doubt": "For its gases to leave at 400 °C, the model's crowding has to weaken their binding: WCl5's by at least 3.1 eV and Cl2's by at least 3.4 eV. On a real face they may stay, or react in another way.", "one_of_its_routes": "WCl6(g) → WCl5(g) + 1/2 Cl2(g)", "steps": [{"step": "WCl6(g) → WCl6*", "values": "as above"}, {"step": "WCl6* → WCl5* + Cl*", "values": "as above"}, {"step": "WCl5* → WCl5(g)", "rev-vdW-DF2": [5.7, 5.7, -41.7, -31.3, -24.0], "r²SCAN+rVV10": [6.14, 6.14, -46.4, -35.2, -27.3], "optB88-vdW": [5.54, 5.54, -40.0, -29.9, -22.8], "RPBE": [3.6, 3.6, -19.3, -12.8, -8.3], "log10_prefactor": 18.8}, {"step": "2 Cl* → Cl2(g)", "times": "1/2", "note": "No minimum was found for Cl2*, whose pieces stand for it.", "rev-vdW-DF2": [5.7, 5.7, -43.9, -33.5, -26.2], "r²SCAN+rVV10": [6.27, 6.27, -50.1, -38.6, -30.5], "optB88-vdW": [5.64, 5.64, -43.4, -33.0, -25.8], "RPBE": [4.76, 4.76, -34.0, -25.3, -19.2], "log10_prefactor": 16.6}]}, "by_thermodynamics": {"about": "Each reactant's most favourable overall reaction by itself or with the film, whatever its rate, among the calculated solids and this network's gases, by rev-vdW-DF2's free energy at 300 °C.", "WCl6": {"reaction": "W(s) + WCl6(g) → 2 WCl3(s)", "electronic energy, and free energy at 200, 300 and 400 °C with each gas at 1 bar, in eV": {"rev-vdW-DF2": [-1.17, -0.21, -0.03, 0.16], "r²SCAN+rVV10": [-1.44, -0.48, -0.29, -0.11], "optB88-vdW": [-1.47, -0.32, -0.14], "RPBE": [0.65, 1.61, 1.8, 1.98]}}, "HCOOH": {"reaction": "1.723 W(s) + HCOOH(g) → 0.04255 W17O47(s) + WC(s) + H2(g)", "electronic energy, and free energy at 200, 300 and 400 °C with each gas at 1 bar, in eV": {"rev-vdW-DF2": [-2.75, -2.6, -2.52, -2.45], "r²SCAN+rVV10": [-2.85, -2.7, -2.62, -2.55], "optB88-vdW": [-3.01, -2.86, -2.78, -2.71], "RPBE": [-1.79, -1.64, -1.56, -1.49]}, "agreement": "The functionals agree on the sign at 300 °C, where they differ by up to 1.22 eV, or 51% of its mean size."}}, "decomposition_in_the_gas": {"method": "Single points in Gaussian bases in our DFT code, on PBE0-D3(BJ) structures, for the single steps that a search with the learned potential OrbMol-v2 found likeliest. Saddles have transition-state theory's rates, and bonds that break without one a ceiling, from rejoining at every collision. The rates are for 10 Pa of the vapour in 100 Pa of N2, and are forward ones alone, so less is lost where the products rejoin. Surfaces, chains and routes of several steps aren't counted, and can be far faster. Against 5 measured rates of silanes' and aluminium alkyls' eliminations at high pressure, the rates were off by a mean factor of 18.1 in ωB97M-V, 19.8 in PBE0-D3(BJ) and 86.0 in r²SCAN-D4. As free-energy barriers, in ωB97M-V, 8 differences between them of over 0.2 eV (0.68 on average) were 29% off, and 100% had the right sign. So ωB97M-V missed our pass mark (tenfold, with differences under 50% off and 85% right in sign). No transition metal's rate was checked, nor the slowing at low pressure. These rates aren't in the simulation.", "WCl6": {"fastest_at_400_°C": "WCl6 → WCl5 + Cl", "log10 of a ceiling on the calculated channels' forward rate per second at 200, 300 and 400 °C": {"ωB97M-V": [-2.4, 0.5, 2.3], "PBE0-D3(BJ)": [-5.5, -1.7, 0.7], "r²SCAN-D4": [-8.5, -4.0, -1.0], "ωB97M(2)": [-4.7, -1.1, 1.1], "CCSD(T)": [-3.7, -0.4, 1.6]}}, "HCOOH": {"fastest_at_400_°C": "HCOOH → H2O + CO", "log10 of the calculated channels' forward rate per second at 200, 300 and 400 °C": {"ωB97M-V": [-18.4, -13.1, -9.4], "PBE0-D3(BJ)": [-18.0, -12.8, -9.1], "r²SCAN-D4": [-16.7, -11.7, -8.2], "ωB97M(2)": [-18.3, -13.0, -9.3], "CCSD(T)": [-18.4, -13.1, -9.3]}}}}, "simulated_growth": {"about": "Simulated every 25 °C. Growth is the metal's atoms a nm² in the last cycle, and counts from 0.15. It's unlimited, as in chemical vapour deposition, if it's over 30 or if a dose of the precursor by itself still deposits over a quarter as much after 200 to 1,900 s of it, on the shared steps, which lack any traps or routes that this cycle's add. That deposit may then still be changing, by tenfold or more. What one reactant deposits otherwise is named at about that share, and etching is a net loss of the metal. Such rates assume an endless supply of gas. Self-limited growth needn't be saturated, since the cycle may clear the residues that stop a reactant by itself. A window is where growth is self-limited, the metal's share of the deposit is within 9 at.% of the film's, the precursor doesn't go on depositing with its residues, and no foreign solid is named. One is named only if it's favoured at the end of every dose (in unlimited growth, of the precursor's), among the elements and the incomplete set of compounds, nearly all binary, that were calculated. The face also has to hold over one atom a nm² of each of its foreign elements, even if only in whole ligands, so a solid may be favoured within a window too. Of several, the one that gains most for each of its atoms is named, though another may be more stable. All four functionals put every checked deposition from a halide, a carbonyl or RuO4 too far uphill, by about half of its enthalpy's mean size, so a lack of growth, or etching, may be false even where they agree.", "doubt": "WCl5 leaves as fast as its vapour pressure in the model allows at 50 °C in optB88-vdW. That rate is an upper bound, and the pressure can be several powers of ten off, so any etching, onset or end of growth there is unsure. Up to 400 °C the film is etched as WO2Cl2 in only some functionals (350 °C in RPBE), so that may be their error. Near or below the simulated amounts of O*, DFT's layers rebuild the face or react, so their saturation is unsure, and a real face may go on reacting.", "rev-vdW-DF2": {"outcomes": {"50 to 175 °C": "no growth of W, with solid WCl4 favoured", "200 to 250 °C": "no growth of W, with solid WCl3 favoured", "275 °C": "no growth of W, with solid WCl2 favoured", "300 to 650 °C": "no growth of W, with solid W17O47 favoured"}, "°C": [100, 150, 200, 250, 300, 350, 400], "W in a cycle": [0, 0, 0, 0, 0, 0, 0], "W from the precursor alone": [0, 0, 0, 0, 0, 0, 0], "at_400_°C_where_the_cycles_give_no_growth": {"left_on_each_nm2": {"O*": 14}}}, "r²SCAN+rVV10": {"outcomes": {"50 to 150 °C": "no growth of W, with solid WCl4 favoured", "175 to 250 °C": "no growth of W, with solid WCl3 favoured", "275 °C": "no growth of W, with solid WCl2 favoured", "300 to 325 °C": "no growth of W, with solid WO2 favoured", "350 to 650 °C": "no growth of W, with solid W17O47 favoured"}, "°C": [100, 150, 200, 250, 300, 350, 400], "W in a cycle": [0, 0, 0, 0, 0, 0, 0], "W from the precursor alone": [0, 0, 0, 0, 0, 0, 0], "at_400_°C_where_the_cycles_give_no_growth": {"left_on_each_nm2": {"O*": 14}}}, "optB88-vdW": {"outcomes": {"50 °C": "no growth of W, with solid WOCl3 favoured", "75 to 175 °C": "no growth of W, with solid WCl4 favoured", "200 to 300 °C": "no growth of W, with solid WCl3 favoured", "325 to 650 °C": "no growth of W, with solid W17O47 favoured"}, "°C": [100, 150, 200, 250, 300, 350, 400], "W in a cycle": [0, 0, 0, 0, 0, 0, 0], "W from the precursor alone": [0, 0, 0, 0, 0, 0, 0], "at_400_°C_where_the_cycles_give_no_growth": {"left_on_each_nm2": {"O*": 14}}}, "RPBE": {"outcomes": {"50 to 200 °C": "no growth of W, with solid WCl2 favoured", "225 to 325 °C": "no growth of W", "350 °C": "etching", "375 to 425 °C": "no growth of W", "450 to 525 °C": "no growth of W, with solid W17O47 favoured", "550 to 650 °C": "etching"}, "°C": [100, 150, 200, 250, 300, 350, 400], "W in a cycle": [0, 0, 0, 0, 0, -0.33, 0], "W from the precursor alone": [0, 0, 0, 0, 0, -0.012, -0.24], "at_400_°C_where_the_cycles_give_no_growth": {"left_on_each_nm2": {"O*": 14}}}, "rev-vdW-DF2, if every adsorbate crowds every other": {"50 to 150 °C": "no growth of W, with solid WCl4 favoured", "175 to 275 °C": "no growth of W, with solid WCl3 favoured", "300 °C": "no growth of W", "325 to 375 °C": "no growth of W, with solid C favoured", "400 °C": "no growth of W", "425 to 650 °C": "no growth of W, with solid W17O47 favoured"}, "rev-vdW-DF2, if a metal atom can join or leave the film with one halogen, as at a kink": {"50 to 175 °C": "no growth of W, with solid WCl4 favoured", "200 to 250 °C": "no growth of W, with solid WCl3 favoured", "275 °C": "no growth of W, with solid WCl2 favoured", "300 to 650 °C": "no growth of W, with solid W17O47 favoured"}}, "one_simulated_cycle": {"about": "Cycle 100 of rev-vdW-DF2's simulation at 400 °C, on each nm². Only the largest amounts are given.", "doses": [{"dose": "WCl6", "gases_given_off_less_taken_up": {"WCl6(g)": -0.02, "WCl5(g)": 0.02, "Cl2(g)": 0.0097}, "left_after_its_purge": {"O*": 14}}, {"dose": "HCOOH", "gases_given_off_less_taken_up": {}, "left_after_its_purge": {"O*": 14}}]}, "simulated_window_up_to_400_°C": {"rev-vdW-DF2": "none", "r²SCAN+rVV10": "none", "optB88-vdW": "none", "RPBE": "none", "agreement": "No functional has one.", "rev-vdW-DF2, if every adsorbate crowds every other": "none", "rev-vdW-DF2, if a metal atom can join or leave the film with one halogen, as at a kink": "none"}}